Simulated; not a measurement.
{"reaction": "SiHBr3 → SiBr3 + H", "what": "Loss of H from tribromosilane as a radical, in the gas", "about": "Each species is calculated as one uncharged molecule in vacuum, in its lowest form found, whatever its form in a real solid, liquid or vapour. Molecules are chosen to fill series, and some have never been made.", "series": ["Loss of H from MHBr3 as a radical, in the gas", "Loss of H from SiHZ3 as a radical, in the gas", "Loss of H from SiHₙBr₄₋ₙ as a radical, in the gas"], "method": {"program": "The DFT code, in Gaussian basis sets, with all electrons and scalar relativity (X2C).", "structures": "Shapes, conformers and spins were searched with the learned potential OrbMol-v2. The lowest few of each spin were then relaxed in PBE0-D3(BJ), which also gave the harmonic vibrations. That used x2c-TZVPPall on C and H, and the energies' basis on other atoms.", "energies": "Single points on those structures, each with a search for lower electronic states, in x2c-TZVPPall (quadruple zeta from K on) with added diffuse functions, and with no counterpoise correction. Open shells are unrestricted, and so is a singlet where that lowers it. Each species has the spin that is lowest in ωB97M-V, which is the main method. ωB97M(2) is a double hybrid.", "CCSD(T)": "On restricted Hartree–Fock orbitals, in x2c-TZVPPall, plus MP2's change on going to x2c-QZVPPall with added diffuse functions. Hf to Hg instead have cc-pwCVTZ-PP and cc-pwCVQZ-PP, with core potentials. The valence is correlated, with any shells just under it, and the rest is frozen. It isn't extrapolated to a complete basis.", "thermal_terms": "An ideal gas at 1 bar, of rigid rotors with PBE0-D3(BJ)'s unscaled harmonic vibrations. The entropy of modes under about 100 cm⁻¹ is damped by Grimme's formula. Only one conformer counts, so entropies and free energies of floppy molecules are rough. All the methods share these terms, and the spin–orbit shift.", "charges_and_bond_orders": "Intrinsic charges and spin populations come from the DFT code's own form of intrinsic atomic orbitals, and bond orders are Wiberg–Mayer indices in similar orbitals.", "spin_orbit_coupling": "Only degenerate radicals' first-order lowering is counted, from their PBE0 orbitals, or for a free atom from the DFT code's built-in PBE atom."}, "check_against_measurements": "On 36 measured main-group bond enthalpies (nearly all to H, halogens or alkyls, and none of them to Ga or In), ωB97M-V is off by a mean of 10 kJ/mol (3.1%), and passes the marks that were set beforehand. Its changes between like molecules are 18% off, and 40 of the 40 clear ones have the right sign. The other methods' mean errors are PBE0-D3(BJ) 4.7% on 39, r²SCAN-D4 5.4% on 39, ωB97M(2) 3.3%, CCSD(T) 3.3% on 38. Cases that the two ωB97M functionals were probably fitted to don't count for those.", "check_of_the_search": "Of 139 random reactions that were searched again, with 2.5 times the effort and other random starts, 0 of 263 species and 2 of 32 saddles came out over 4 kJ/mol lower. The largest fall in a barrier was 41 kJ/mol (13%). The reaction enthalpies moved by a mean of 0.1 kJ/mol (0.04%). That leaves out 1 whose repeat hadn't ended.", "products_less_reactants": {"enthalpy_at_298_K_kJ_per_mol": {"ωB97M-V": 371.3, "PBE0-D3(BJ)": 347.8, "r²SCAN-D4": 347.3, "ωB97M(2)": 372.3, "CCSD(T)": 372.8}, "agreement": "The 5 values agree on its sign. They span 25 kJ/mol, or 7% of ωB97M-V's.", "its_parts_kJ_per_mol": {"ωB97M-V electronic energy": 388.5, "spin–orbit shift": 0.0, "PBE0-D3(BJ) zero-point energy": -23.2, "heating to 298 K": 5.9}, "PBE0-D3(BJ)_entropy_at_298_K_J_per_mol_K": 120, "ωB97M-V_Gibbs_energy_at_1_bar_kJ_per_mol": {"298 K": 335, "500 K": 311, "700 K": 285}, "D3(BJ)_dispersion's_part_of_PBE0's_value_kJ_per_mol": 1.3}, "the_broken_bond_in_PBE0-D3(BJ)": {"ligand": "H", "distances_Å": {"Si–H": 1.471}, "bond_order": 0.87, "relaxed_force_constant_N_per_m": 299, "ligand's_intrinsic_charge_e": -0.11, "ligand's_Bader_charge_e": -0.63, "electronic_energy_to_part_the_unrelaxed_fragments_kJ_per_mol": 364, "their_relaxation_afterwards_kJ_per_mol": {"the rest": -1, "the ligand": 0}}, "ceilings_on_the_rate": {"method": "A rough ceiling, as no path was searched: the equilibrium constant, times the rate at which the two products would rejoin if every collision of hard spheres 5 Å across did so, and at most kT/h. A barrier to rejoining, a change of spin or the need to line up makes the real rate lower, perhaps by powers of ten. It's the forward rate alone, in the high-pressure limit, so a small molecule at a reactor's pressure can be far slower, and a surface far faster. The rates aren't checked against measurements, and an error of 10 kJ/mol changes one 8-fold at 300 °C. The methods share their entropies, whose error can be tenfold too, and isn't in the spread.", "200 °C": {"log10_of_the_rate_per_s": {"ωB97M-V": -24.1, "PBE0-D3(BJ)": -21.5, "r²SCAN-D4": -21.4, "ωB97M(2)": -24.2, "CCSD(T)": -24.2}, "spread_across_methods_in_powers_of_ten": 2.8, "in_ωB97M-V": {"set_by": "the products' parting", "ΔH_kJ_per_mol": 373, "log10_of_the_prefactor_of_exp(−ΔH/RT)_per_s": 17.1}}, "300 °C": {"log10_of_the_rate_per_s": {"ωB97M-V": -16.9, "PBE0-D3(BJ)": -14.8, "r²SCAN-D4": -14.7, "ωB97M(2)": -17.0, "CCSD(T)": -17.1}, "spread_across_methods_in_powers_of_ten": 2.3, "in_ωB97M-V": {"set_by": "the products' parting", "ΔH_kJ_per_mol": 374, "log10_of_the_prefactor_of_exp(−ΔH/RT)_per_s": 17.2}}, "400 °C": {"log10_of_the_rate_per_s": {"ωB97M-V": -11.9, "PBE0-D3(BJ)": -10.1, "r²SCAN-D4": -10.0, "ωB97M(2)": -12.0, "CCSD(T)": -12.0}, "spread_across_methods_in_powers_of_ten": 2.0, "in_ωB97M-V": {"set_by": "the products' parting", "ΔH_kJ_per_mol": 375, "log10_of_the_prefactor_of_exp(−ΔH/RT)_per_s": 17.2}}}, "species": [{"species": "SiHBr3", "name": "tribromosilane", "formula": "HBr3Si", "spin": "singlet", "starts_relaxed": {"by the learned potential": 16, "by DFT, until clearly higher": 3}, "in_PBE0-D3(BJ)": {"bonds_to_the_centre": [{"ligand": "H", "count": 1, "distances_Å": {"Si–H": 1.471}, "bond_order": 0.87, "relaxed_force_constant_N_per_m": 299, "ligand's_intrinsic_charge_e": -0.11}, {"ligand": "Br", "count": 3, "distances_Å": {"Si–Br": 2.196}, "bond_order": 0.95, "relaxed_force_constant_N_per_m": 239, "ligand's_intrinsic_charge_e": -0.23}], "angles_degrees": {"Br–Si–Br": [110], "Br–Si–H": [109]}, "centre's_charge_e": {"intrinsic": 0.8, "Bader": 2.68}, "dipole_moment_D": 0.62, "highest_filled_level_eV": -8.55, "orbital_gap_eV": 7.35, "zero_point_energy_kJ_per_mol": 32.9, "entropy_at_298_K_J_per_mol_K": 348, "strongest_harmonic_infrared_bands_[cm⁻¹,km/mol]": [[165, 1], [360, 11], [479, 213], [764, 253], [2284, 40]], "atoms_Å": "Si 0.000 0.000 0.000; H -0.198 -1.039 -1.022; Br -1.946 0.879 0.514; Br 0.903 -0.914 1.781; Br 1.333 1.549 -0.805"}}, {"species": "SiBr3", "name": "silicon tribromide", "formula": "Br3Si", "spin": "doublet", "⟨S²⟩_in_ωB97M-V": 0.753, "starts_relaxed": {"by the learned potential": 16, "by DFT, until clearly higher": 3}, "in_PBE0-D3(BJ)": {"bonds_to_the_centre": [{"ligand": "Br", "count": 3, "distances_Å": {"Si–Br": 2.213}, "bond_order": 1.01, "relaxed_force_constant_N_per_m": 217, "ligand's_intrinsic_charge_e": -0.2}], "angles_degrees": {"Br–Si–Br": [110]}, "centre's_charge_e": {"intrinsic": 0.61, "Bader": 1.94}, "centre's_intrinsic_spin_population": 0.67, "dipole_moment_D": 0.37, "highest_filled_level_eV": -6.87, "orbital_gap_eV": 3.21, "zero_point_energy_kJ_per_mol": 9.7, "entropy_at_298_K_J_per_mol_K": 354, "strongest_harmonic_infrared_bands_[cm⁻¹,km/mol]": [[341, 8], [467, 256]], "atoms_Å": "Si 0.000 0.000 0.000; Br 1.808 1.090 0.664; Br -1.095 1.198 -1.504; Br 0.572 -1.956 -0.863"}}, {"species": "H", "name": "hydrogen atom", "formula": "H", "smiles": "[H]", "spin": "doublet", "⟨S²⟩_in_ωB97M-V": 0.75}], "run_times": ["search over shapes, conformers and spins, with the learned potential OrbMol-v2, 2 runs (4 to 5 atoms): 17 to 18 s each on 4 vCPUs (AMD EPYC).", "PBE0-D3(BJ) relaxations and vibrations, in the DFT code, 3 runs (1 to 5 atoms): 4 to 454 s each on 4 vCPUs (AMD EPYC, Intel Xeon).", "single points in four functionals, with PBE0's charges and bond orders, in the DFT code, 3 runs (1 to 5 atoms): 7 to 46 s each on 4 vCPUs (AMD EPYC, Intel Xeon).", "CCSD(T) in a triple-zeta basis, and MP2 in a quadruple-zeta one, in the DFT code, 2 runs (4 to 5 atoms): 26 to 130 s each on 8 vCPUs (AMD EPYC).", "CCSD(T) in a triple-zeta basis, and MP2 in a quadruple-zeta one, in the DFT code (1 atoms): 2 s on 4 vCPUs (AMD EPYC).", "PBE0-D3(BJ) single points of the two unrelaxed fragments, in the DFT code (4 atoms): 5 s on 4 vCPUs (AMD EPYC)."]}